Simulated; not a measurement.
{"formula": "Ta2NiS5", "space_group": "Cmcm", "property": "a U for most anions' p and metals' d shells, and the gap", "method": {"name": "ACBN0, starting from the crystal as relaxed in HSE06", "program": "Octopus 16.4; Quantum ESPRESSO 7.5", "run_in": "PBEsol+U by ACBN0", "as_run": ["Octopus calculated a U, less its J, for each shell below, from its own orbitals and occupations by ACBN0, self-consistently in PBEsol, without spin or spin–orbit coupling and with no atom moved."], "by_quantity": ["band gap: PBEsol with ACBN0's U's"], "in_general": "ACBN0 gives most anions' p shells and most metals' filled or filling d shells a U, from their Hartree–Fock energy, self-consistently in PBEsol without spin–orbit coupling. Its orbitals aren't orthogonalised, which can change gaps by 1 eV. A magnet starts from its ground state's order, and its orbitals' states aren't searched. On 67 crystals, four magnetic, our tests missed measured gaps by 0.5 eV on average, and by up to 2.4. Octopus calculates the U's and the bands, and Quantum ESPRESSO checks the gap with the same U's. Our own scripts read the gaps from them."}, "notes": ["Octopus calculated a U, less its J, for each shell below, from its own orbitals and occupations by ACBN0, self-consistently in PBEsol, without spin or spin–orbit coupling and with no atom moved.", "The band edges were sought on the k-mesh, and at the ground state's own edges and nearest valleys."], "structure": {"cell": {"a": 3.425, "b": 13.745, "c": 15.118}, "sites": [["Ni", "4c", 0, 0.2005, 0.25], ["Ta", "8f", 0, 0.2765, 0.61], ["S", "4c", 0, 0.8078, 0.25], ["S", "8f", 0, 0.1024, 0.1343], ["S", "8f", 0, 0.3378, 0.0505]], "relaxed_in": "HSE06", "starting_structure": "a calculated one from the Materials Project"}, "values": {"band_gap_by_ACBN0_in_eV": 0.08, "mean_U_of_the_most_electronegative_anion's_p_shell_by_ACBN0_in_eV": 3.4}, "notes_on_the_results": {"notes": ["Hubbard U: Ni 3d 2.35, Ta 5d 0.78, S1 3p 4.04, S2 3p 3.22 and S3 3p 3.20 eV. No other shell gets one. A state counts towards a U by its share on that shell, so the U is smaller, often by half, where the shell's band mixes with another.", "Band gap: those U's give 0.08 eV (Quantum ESPRESSO, which checks it, gives 0.06 eV). It is direct."]}, "run_times": {"this_calculation": ["Octopus, PBEsol ACBN0 self-consistent DFT+U ground state with a second run without U (16 atoms, 16 k-points, 20×42×90 real-space grid): 60 min on 16 vCPUs (Intel Xeon)."]}}